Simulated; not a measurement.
{"formula": "Tl5AsBr8", "space_group": "F-43m", "property": "spin–orbit splittings at the band edges", "method": {"name": "r²SCAN with spin–orbit coupling", "program": "dft", "known_error": "In our tests on 11 semiconductors with no atom heavier than tellurium, r²SCAN's split-off energies were typically 5% under the measured ones (in Carrier and Wei, arXiv:cond-mat/0403409), while its gaps are usually too narrow, and its spin splittings have had only one test against measurement (Sakano et al., arXiv:1205.3005)."}, "notes": ["The bands, and so the gap, were made self-consistent with spin–orbit coupling, with no atom moved.", "Coordinates of k are in the reciprocal axes of the conventional cell.", "The remaining notes are on the crystal's structure and ground state.", "Without spin–orbit coupling, the gap in r²SCAN+rVV10 of a halide of Tl or Pb is typically about 10% too narrow."], "values": {"r²SCAN_gap_without_the_coupling_eV": 2.19, "r²SCAN_gap_with_the_coupling_eV": 2.1, "valence_top_at": "Γ", "conduction_bottom_at": "near k = (1, 0.08, 0)", "valence_spin_splitting_meV": 0, "valence_spin_splitting_coefficient_α_eV_Å": "under 0.05", "conduction_spin_splitting_meV": 7, "conduction_spin_splitting_coefficient_α_eV_Å": 0.09}, "structure": {"cell": {"a": 13.106}, "sites": [["Tl", "4a", 0, 0, 0], ["Tl", "16e", 0.6243, 0.6243, 0.6243], ["As", "4c", 0.25, 0.25, 0.25], ["Br", "16e", 0.3608, 0.3608, 0.3608], ["Br", "16e", 0.8609, 0.8609, 0.8609]], "relaxed_in": "r²SCAN+rVV10", "starting_structure": "a calculated one from the Alexandria database"}, "ground_state": {"method": "r²SCAN+rVV10", "program": "dft", "energy_above_hull_meV_per_atom": 130, "magnetic_order": "none"}, "notes_on_the_results": {"notes": ["Without the coupling, the conduction edge at X has three levels within 192 meV. With it, the second pair of levels there lies 267 meV higher than the first, and the third 277 meV higher. The closest fit to one threefold level has a split-off energy of 179 meV. That doesn't count as a value, since the fit misses one of the levels by 41 meV.", "Without the coupling, the valence edge isn't a threefold level that lies clear of the other bands, so it gets no split-off energy.", "Spins at the valence edge: the band's two branches lie within 1 meV of each other. Near Γ they have no splitting that is linear in k, or one with a coefficient under 0.05 eV Å.", "Spins at the conduction edge: the band's two branches lie 7.5 meV apart. The edge lies 0.040 Å⁻¹ from X, where time reversal makes them meet, and 1.9 meV lower than the band there. Near X they part by 2αk, with a linear coefficient α of 0.09 eV Å across [1 0 0] and next to nothing along it. The spins turn the opposite way to k as k goes round the point, in Dresselhaus's pattern. Their component along any one axis makes up at most 50% of their squared length, with each direction of k weighted by its splitting squared. The points that are equivalent to it, or nearly, have other axes, and over them all the share is 33%. Rashba's pattern makes up 0% of the spins' squared length, with the same weights."]}, "run_times": {"this_property": ["r²SCAN single point, 2 runs (14 atoms): 9 s (16 k-points) and 14 s (4×4×4 k-mesh) on 4 vCPUs (Intel Xeon).", "r²SCAN single point with band energies, 3 runs (14 atoms, 16 k-points): from 12 s (bands at 11 k-points) to 26 s (bands at 22 k-points) on 4 vCPUs (Intel Xeon), summing to 50 s.", "r²SCAN+SOC single point with band energies (14 atoms, 16 k-points, with a search for the band edges over many further k-points): 60 s on 16 vCPUs (Intel Xeon).", "Together these used 21 vCPU-minutes."]}}